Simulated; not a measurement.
{"formula": "CdBeS2", "space_group": "I-42d", "property": "point defect", "of": {"defect": "interstitial Be"}, "method": {"name": "HSE06 supercell at one k-point, with the atoms held where r²SCAN left them after a search in PBEsol, and corrected for its size", "program": "VASP 6.6.1, with our DFT code for the band gap and the permittivities, and pydefect 0.10.1 for the correction"}, "notes": ["Charges from +2 to 0 were calculated, in a supercell of 48 atoms whose images lie 10.0 Å apart. There, at one mean-value k-point, away from Γ, VASP relaxed seven defect structures with PBEsol, and then, with r²SCAN, the best at each charge that the defect held. A relaxation stops, often at its first step in the second functional, once it is predicted to gain under 4 meV more in the first or 8 meV in the second, and that gain is counted. One that runs out of steps may have up to 50 meV left. The size correction (after Kumagai and Oba) uses a static permittivity of 8.9 to 9.0 by axis.", "Only its likeliest places were calculated, so a lower one may have been missed. Only the nearest neighbours are listed, so longer bonds may be left out.", "The remaining notes are on the crystal's structure and ground state.", "The gap in r²SCAN is typically 20 to 30% too narrow, by our tests."], "caution": "Some of these results are doubtful; see the notes after them.", "values": {"host_band_gap_eV": 3.52, "stable_charges": [2, 0], "further_charges_may_be_stable": true, "transition_levels": [{"charges": "+2/0", "above_valence_band_eV": 2.71, "below_conduction_band_eV": 0.82}]}, "structure": {"cell": {"a": 5.47, "c": 10.183}, "sites": [["Cd", "4a", 0, 0, 0], ["Be", "4b", 0, 0, 0.5], ["S", "8d", 0.3137, 0.25, 0.125]], "relaxed_in": "r²SCAN", "starting_structure": "a calculated one from the Alexandria database"}, "ground_state": {"method": "r²SCAN", "program": "our DFT code", "energy_above_hull_meV_per_atom": 36, "magnetic_order": "none"}, "notes_on_the_results": {"notes": ["VASP then ran HSE06 on three of the defect's structures and on the perfect cell, with the atoms held. Those are the states that were stable in r²SCAN or might become so, and the hybrid hasn't tested any other charge. The valence-band top is the perfect cell's highest level, moved by r²SCAN's step from its k-point to the true top, and the gap of 3.5 eV is HSE06's by our DFT code.", "As the Fermi level rises through the gap, the defect's charge goes from +2 to 0. (+2/0) lies 2.71 eV above the valence-band top and 0.82 eV below the conduction-band bottom. It takes more than one electron at once, but there the charge +1 lies 0.05 eV higher, so near that a negative U isn't shown. No negative state was found to be stable in the gap.", "Counting from the valence-band top, the study from r²SCAN's energies, in the same gap, has (+2/0) at 2.70 eV.", "At a charge of +2, it has 3 S at 2.03 Å. At a charge of 0, it has 1 Be at 2.10 Å, 3 S at 2.16 to 2.20 Å and 2 Cd at 2.45 Å.", "No run was made at a negative charge, since the search stops where PBEsol shows no level of the defect's own for more electrons, so such a state isn't ruled out.", "HSE06 often makes so wide a gap too narrow, by a few tenths of an eV or, in the widest, by over 2 eV, so levels may lie further from one edge or both than is given, and one just inside the true gap may be missed."], "on_the_method": {"known_error": "This sort of defect wasn't checked systematically, but donors' levels deeper than 0.1 eV were 0.3 eV from measured ones on average, and anion vacancies' 0.5 eV."}}, "run_times": {"this_property": ["Our DFT code, r²SCAN single point (8 atoms, 75 k-points): 7 s on 4 vCPUs (Intel Xeon).", "Our DFT code, HSE06 single point (8 atoms, 75 k-points): 28 s on 16 vCPUs (Intel Xeon).", "Our DFT code, r²SCAN single point with band energies (8 atoms, 147 k-points, bands at 4 k-points): 8 s on 4 vCPUs (Intel Xeon).", "Our DFT code, r²SCAN DFPT Γ-point phonons, permittivity and Born charges with their ground state (8 atoms, 5×5×5 k-mesh, further k-points of its own for the field's response): 19 s on 16 vCPUs (AMD EPYC).", "pydefect, finite-size charge corrections, 9 runs: 2 to 3 s each on 4 vCPUs (Intel Xeon), summing to 21 s.", "Its runs, timed or not, include those on the perfect crystal, and the semilocal search for the defect's structures."]}}